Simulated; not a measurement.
{"formula": "LiFe(SeO3)2", "space_group": "I-42d", "property": "altermagnetism and spin splitting", "method": {"name": "r²SCAN+U (U = 2.5 eV on Fe)", "program": "dft", "known_error": "Its classing of a given order agreed with a second analysis for all 137 antiferromagnets in our tests, and r²SCAN overstated the largest splitting by 40% in the one metal that we set against photoemission (Yang et al., arXiv:2405.12575)."}, "notes": ["The remaining notes are on the crystal's structure and ground state.", "In our tests on oxides, the gap in r²SCAN with a U missed measured ones by 0.5 eV on average, and was about as often too wide as too narrow.", "r²SCAN+U can choose the wrong magnetic order, or give one to a crystal that really has none."], "values": {"is_altermagnet": true, "largest_spin_moment_within_a_sphere_μB": 4.02, "wave_type": "d", "mean_splitting_in_the_top_1_eV_of_filled_states_eV": 0.014, "mean_splitting_in_the_bottom_1_eV_of_empty_states_eV": 0.003, "largest_splitting_in_those_filled_states_eV": 0.107, "is_clearly_below_other_sorts_of_order": true, "best_other_order_less_best_altermagnet_meV_per_magnetic_atom": 3.1}, "structure": {"cell": {"a": 10.696, "c": 9.999}, "sites": [["Li", "8d", 0.0648, 0.25, 0.125], ["Fe", "8d", 0.7886, 0.25, 0.125], ["Se", "16e", 0.0541, 0.7253, 0.8403], ["O", "16e", 0.0701, 0.7094, 0.2543], ["O", "16e", 0.0814, 0.2084, 0.7901], ["O", "16e", 0.1592, 0.6828, 0.4949]], "relaxed_in": "r²SCAN+U (U = 2.5 eV on Fe)", "starting_structure": "a calculated one from the Materials Project"}, "ground_state": {"method": "r²SCAN+U", "program": "dft", "energy_above_hull_meV_per_atom": 0, "magnetic_order": "antiferromagnetic"}, "notes_on_the_results": {"notes": ["In the calculated order, spins are parallel out to 5.07 Å, and opposed in all of the Fe–Fe pairs at 5.55 Å and in all at 6.29 Å. The real crystal's pattern can be another.", "It is an altermagnet, of d-wave type. No translation or inversion takes one spin's atoms to the other's, but a fourfold rotoinversion does. So the two spins' bands are split, with a sign that changes across two surfaces through Γ. Of the orders that were searched, the best that isn't an altermagnet lies 3.1 meV per Fe higher. That compares the best order of each sort on the structure and k-points of the search's rougher runs, and so leaves out what each gains by relaxing. An order that alternates from cell to cell is no altermagnet. For each of the 3 distinct ways to double the cell, the one that is most like this order was also run, with no atom moved from this order's own relaxed structure. The lowest of those, which alternates across the (101) planes, lies 4.2 meV per Fe higher. The energy that is given for the best other order counts the lowest of the doubled cells too.", "The splittings leave out spin–orbit coupling, and are between each band and the same band of the other spin at its k-point. A mean splitting is over a mesh of 251 k-points that is skewed to keep off the planes where symmetry allows no splitting. The largest splitting found in the top 1 eV of the filled states is 0.11 eV, between −0.65 and −0.55 eV from the valence top, at the zone-boundary point k = (0.5, 0, 0.5). Bands are paired in order of energy, which understates a splitting where they cross. Here k is in the reciprocal axes of the conventional cell."]}, "run_times": {"this_property": ["r²SCAN+U single point with band energies (40 atoms, 4×4×4 k-mesh, bands at 125 k-points, spin-polarised): 3.5 min on 16 vCPUs (AMD EPYC).", "r²SCAN+U single point, 4 runs (spin-polarised): from 25 s (40 atoms, 32 k-points) to 60 s (80 atoms, 16 k-points) on 16 vCPUs (AMD EPYC), summing to 2.9 min.", "Together these used 1.7 vCPU-hours."]}}